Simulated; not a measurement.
{"formula": "Ca2LaZn2Ge2", "space_group": "R-3m", "property": "Bader charges", "method": {"name": "r²SCAN+rVV10, with Bader's analysis of the density", "program": "our DFT code", "known_error": "In our tests on over 100 crystals, our DFT code's and VASP's mean charges of an element differed by 0.01 e in the median, and by about 0.3 e at most, in perchlorates, where our DFT code's match a calculation with all the electrons."}, "notes": ["A Bader charge is not an oxidation state: in a salt it's usually smaller, and in an alloy it also counts how the atoms share the space.", "Our own script averages the atoms' charges, and gives any maximum of the density on a bond between two like atoms of a non-metal or metalloid to those atoms.", "Electrons between the atoms, as in an electride, count as an atom's unless the density has a maximum there."], "values": {"mean_charges_e": {"Ca": 0.92, "La": 1.44, "Zn": -0.37, "Ge": -1.27}, "mean_basin_volumes_Å3": {"Ca": 29.0, "La": 23.3, "Zn": 21.0, "Ge": 29.5}}, "structure": {"cell": {"a": 4.216, "c": 35.512}, "sites": [["Ca", "6c", 0, 0, 0.1193], ["La", "3a", 0, 0, 0], ["Zn", "6c", 0, 0, 0.3939], ["Ge", "6c", 0, 0, 0.2718]], "relaxed_in": "r²SCAN+rVV10", "starting_structure": "a calculated one from the Alexandria database"}, "ground_state": {"method": "r²SCAN+rVV10", "program": "our DFT code", "energy_above_hull_meV_per_atom": 93, "magnetic_order": "none"}, "run_times": {"this_property": ["Our DFT code, r²SCAN+rVV10 single point with Bader charges (7 atoms, 675 k-points): 53 s on 4 vCPUs (Intel Xeon)."]}}